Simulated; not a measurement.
{"formula": "BaV2O5(SeO3)", "space_group": "Pnma", "property": "relaxed structure and ground state", "method": {"name": "PBEsol", "program": "VASP 6.6.1", "in_general": "The crystal is relaxed with density functional theory in VASP, a plane-wave PAW code, using PBEsol, a GGA functional, with spin. DFT starts from a learned potential's guess (PET-MAD or PET-OMat) where that lies near the starting structure, and from the starting structure too where the guess goes far. A few collinear magnetic orders are tried wherever a moment survives, and the relaxation keeps the starting symmetry unless such an order lowers it. All this is at 0 K, for perfectly ordered crystals, without zero-point energy, spin–orbit coupling, a Hubbard U or long-range dispersion forces. VASP gives the energies, forces and stresses, and our own optimiser moves the atoms and the cell, with the stress corrected for the finite cutoff."}, "values": {"volume_Å3_per_atom": 13.95, "density_g_per_cm3": 4.43, "formation_energy_eV_per_atom": -2.202, "band_gap_eV": 1.86, "least_direct_gap_eV": 1.91, "magnetic_order": "none"}, "structure": {"cell": {"a": 13.945, "b": 5.356, "c": 8.966}, "sites": [["Ba", "4c", 0.0792, 0.25, 0.1986], ["V", "4c", 0.2866, 0.25, 0.4408], ["V", "4c", 0.3399, 0.25, 0.032], ["Se", "4c", 0.1023, 0.25, 0.7786], ["O", "4c", 0.2751, 0.25, 0.1894], ["O", "4c", 0.3032, 0.25, 0.6167], ["O", "4c", 0.4527, 0.25, 0.082], ["O", "4c", 0.4836, 0.25, 0.7385], ["O", "8d", 0.112, 0.0029, 0.9079], ["O", "8d", 0.1917, 0.0138, 0.4229]], "relaxed_in": "PBEsol", "starting_structure": "a measured one from the Crystallography Open Database", "before_relaxation": {"space_group": "Pnma", "cell": {"a": 13.929, "b": 5.379, "c": 8.985}, "sites": [["Ba", "4c", 0.0768, 0.25, 0.1924], ["V", "4c", 0.2851, 0.25, 0.4332], ["V", "4c", 0.3419, 0.25, 0.0232], ["Se", "4c", 0.1009, 0.25, 0.779], ["O", "4c", 0.2772, 0.25, 0.18], ["O", "4c", 0.3011, 0.25, 0.6082], ["O", "4c", 0.4542, 0.25, 0.073], ["O", "4c", 0.4826, 0.25, 0.74], ["O", "8d", 0.1099, 0.0047, 0.9034], ["O", "8d", 0.1913, 0.0127, 0.4135]]}}, "measured": ["Measured at an unlisted temperature: a = 13.929 Å, b = 5.379 Å and c = 8.985 Å (Yeon et al., Inorganic Chemistry, 2011; COD 4327889). The relaxed volume is 0.5% smaller. In the measured cell, the relaxed fractional coordinates put every atom within 0.09 Å of its measured place."], "notes_on_the_results": {"notes": ["Relaxed BaV₂O₅(SeO₃): space group Pnma, 48 atoms in the primitive cell, 13.95 Å³ per atom, 4.43 g/cm³", "Neighbours: Ba has 12 O at 2.64 to 3.22 Å. V1 has 6 O (1 at 1.59, 4 at 1.84 to 1.98 and 1 at 2.26 Å) [VO₆ octahedron, uneven bonds, angles 82 to 101°]. V2 has 4 O (1 at 1.64, 1 at 1.68 and 2 at 1.77 Å) [VO₄ tetrahedron, angles 106 to 113°]. Se has 3 O (1 at 1.66 and 2 at 1.76 Å) [SeO₃ trigonal pyramid]. O1 has 2 V at 1.68 and 2.26 Å (143° apart) and 1 Ba at 2.73 Å. O2 has 1 V at 1.59 Å and 2 Ba at 3.22 Å. O3 has 1 V at 1.64 Å and 1 Ba at 2.64 Å. O4 has 1 Se at 1.66 Å and 2 Ba at 2.84 Å. O5 has 1 Se at 1.76 Å, 1 V at 1.98 Å (Se–O–V 132°) and 2 Ba at 2.96 and 3.14 Å. O6 has 2 V at 1.77 and 1.84 Å (133° apart) and 1 Ba at 2.85 Å. The shortest V–V distance is 3.31 Å and Ba–V 3.62 Å.", "DFT ends in this structure both from the starting structure and from a learned potential's guess.", "Formation energy: −2.202 eV per atom, from bcc Ba (space group Im-3m), bcc V (space group Im-3m), trigonal Se (space group P3_121) and O₂ molecules.", "Magnetism: no moments survive from a start with parallel spins.", "Band gap (PBEsol): 1.86 eV, indirect, from the zone-boundary point k = (0, 0.5, 0.5) to Γ. The least direct gap is 1.91 eV, at Γ. Here k is in the reciprocal axes of the conventional cell."]}, "run_times": {"this_calculation": ["The learned potential PET-OMat, first guess at the structure, which DFT may not use (48 atoms): 17 s on 4 vCPUs (AMD EPYC).", "VASP, PBEsol single point, 3 runs (48 atoms): from 4.5 min (8 k-points, spin-polarised, light settings) to 11 min (36 k-points) on 32 vCPUs, summing to 22 min.", "The learned potential PET-OMat, finite-difference Hessian to precondition DFT's relaxation, 2 runs (48 atoms): 12 s each on 4 vCPUs (Intel Xeon).", "VASP, PBEsol relaxation, 2 runs (48 atoms, 6 steps): 10 min (6 k-points) and 20 min (8 k-points) on 32 vCPUs.", "VASP, PBEsol single point with band energies (48 atoms, 16 k-points, bands at 57 k-points): 29 min on 32 vCPUs (AMD EPYC).", "Together these used 43 vCPU-hours."]}}